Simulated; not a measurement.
{"step": "CCH2CH2CH(O)CHC* + O* → CCH2CHCH(O)CHC* + OH*", "face": "Ru(0001)", "about": "Part of a network of reactions for the thermal atomic layer deposition of Ru on itself. The slab was cut from the crystal at rev-vdW-DF2's lattice (a = 2.711, c = 4.276 Å), and is 6.4 Å thick, with its lowest 50% of atoms held. In rev-vdW-DF2's tests of this slab with Cl, CO and an adatom, a finer k-mesh than the energies' moved an energy of adsorption by up to 0.01 eV (0.5%), a wider cell (where the site was the same) by 0.01 eV (0.6%), and more held layers by 0.07 eV (3.3%), where the percentages are of those energies' mean size.", "method": "Plane-wave PAW DFT in our DFT code. rev-vdW-DF2 made the structures and vibrations, from starts that learned potentials proposed, and r²SCAN+rVV10, optB88-vdW and RPBE are single points on those structures. optB88-vdW is close kin to rev-vdW-DF2, so their agreement shows little, and RPBE has no dispersion, so it binds large fragments too weakly. A star marks what is adsorbed. Each fragment is alone in its cell on a clean face, where a film that grows is crowded and rough. Energies are electronic, with no zero-point energy unless they say so. The slab is Ru64, with its lowest 32 atoms held, in a cell of 1.02 nm² by 25 Å, with a dipole correction. Its k-mesh is 2×2 shifted for structures and 3×3 shifted for energies, which are extrapolated from a Gaussian smearing of 0.2 eV. Each energy had a search for lower electronic states. rev-vdW-DF2's also tested for a magnet, and the other methods have spin only where it found one. Wavenumbers are with the slab held still, so by the reduced mass the stretch of a bond to one of its atoms is too low, by up to about half where that atom is much the lighter. Reactants and products are each at their lowest found, and apart, from runs that aren't among those timed here. Atoms count as bonded within 1.22 times the sum of their covalent radii plus 0.1 Å, and hollows of different stacking aren't told apart.", "search": "The learned potential PET-MAD began 18 scans and 40 guesses with the bonds half made, and refined the lowest, which it also tried at 24 other places. Another learned potential climbed from 32 copies of the lowest tops. DFT tried 2 of the lowest paths, and a lower one may exist. Moves between sites and conformers are taken to be faster than the step. One calculator jumped between all these structures, which is the likely cause of any warning on its trajectory's energy.", "known_errors": ["Against 15 barriers of small molecules on Ru, Rh, Ir and NiAl, derived from measurements (three are those of functionals that match molecular beams, one of them RPBE), the mean absolute error was 0.41 eV (46% of the mean size) in rev-vdW-DF2, 0.50 (55%) in r²SCAN+rVV10, 0.35 (39%) in optB88-vdW and 0.16 (18%) in RPBE. On average rev-vdW-DF2 put the 7 from the gas 0.56 eV (77%) too low, the 5 splittings on the surface 0.29 eV (31%) too low and the 3 recombinations 0.28 eV (22%) too high. In rev-vdW-DF2, 29 differences between them of over 0.2 eV (0.87 on average) were 58% off, and 86% had the right sign. So rev-vdW-DF2 missed our pass mark (0.2 eV and 25%, with differences under 50% off and 85% right in sign). RPBE met it. Trends between faces are barely tested. No measured case had a halogen, a precursor or a large ligand, or was on Mo or a silicide.", "A random 162 steps were searched again on PET-MAD alone, about three times as hard and from another seed. In rev-vdW-DF2 its top was over 0.1 eV lower (about 14% of a typical barrier) in 24, and that much higher in 11. Only 10 of the lower ones were converged saddles that lead to the products, and those were at most 0.5 eV lower.", "As a test of the program alone, VASP made r²SCAN+rVV10 single points on the same structures for 1099 steps of smaller fragments without spin. Its barriers differed from our DFT code's by a mean 0.004 eV (0.6% of their mean size), and by at most 0.03."], "outcome": "The top is a saddle that was converged on DFT's forces, with a negative curvature along its mode. DFT relaxations from its two sides gave the structures before and after it. Those could stop at 0.05 eV/Å, so either may be a shelf and no true minimum.", "top_above_the_reactants_eV": {"rev-vdW-DF2": 2.23, "r²SCAN+rVV10": 2.46, "optB88-vdW": 2.31, "RPBE": 2.26, "range": "0.23 eV, 10% of their mean size (0.23 eV without RPBE)"}, "reaction_energy_eV": {"rev-vdW-DF2": 1.12, "r²SCAN+rVV10": 1.25, "optB88-vdW": 1.17, "RPBE": 1.14, "range": "0.13 eV, 11% of their mean size (0.13 eV without RPBE)", "signs": "agree"}, "rates": {"about": "By transition-state theory, at kT/h over the highest in free energy of the top and the two sides, with no tunnelling, diffusion or count of equivalent paths. Where two fragments meet, a constant is per site, and is to be multiplied by both coverages. The adsorbate's atoms vibrate harmonically on a rigid slab, with imaginary modes and those under 50 cm⁻¹ raised to that, which understates the entropy of what is loosely bound.", "°C": [200, 300, 400], "forward": {"rev-vdW-DF2_zero_point_change_to_the_top_eV": -0.22, "rev-vdW-DF2_prefactor_over_the_top_at_300_°C_per_s": "1.5e+13", "log10_rate_constant_per_s": {"rev-vdW-DF2": [-8.3, -4.5, -1.8], "r²SCAN+rVV10": [-10.8, -6.5, -3.5], "optB88-vdW": [-9.2, -5.2, -2.4], "RPBE": [-8.6, -4.7, -2.0], "range": [2.5, 2.0, 1.7], "range_without_RPBE": [2.5, 2.0, 1.7]}}, "backward": {"rev-vdW-DF2_zero_point_change_to_the_top_eV": -0.13, "rev-vdW-DF2_prefactor_over_the_top_at_300_°C_per_s": "4.1e+12", "log10_rate_constant_per_s": {"rev-vdW-DF2": [2.1, 4.0, 5.3], "r²SCAN+rVV10": [1.0, 3.1, 4.5], "optB88-vdW": [1.8, 3.7, 5.0], "RPBE": [2.0, 3.9, 5.2], "range": [1.1, 0.9, 0.8], "range_without_RPBE": [1.1, 0.9, 0.8]}}}, "in_rev-vdW-DF2": {"apart": {"CCH2CH2CH(O)CHC*": "C to 3 Ru (×2); C to 1 Ru; O to 2 Ru", "O*": "O to 3 Ru", "CCH2CHCH(O)CHC*": "C to 3 Ru (×2); C to 1 Ru (×2); O to 1 Ru", "OH*": "O to 3 Ru"}, "along_the_path": {"before": {"eV_against_the_top_on_the_structures_mesh": -1.31, "parting_C7–H9_Å": 1.12, "forming_H9–O14_Å": 2.68, "bonded": "C to 3 Ru (×2); C to 1 Ru; O to 1 Ru; O to 3 Ru"}, "top": {"eV_against_the_top_on_the_structures_mesh": 0.0, "parting_C7–H9_Å": 1.47, "forming_H9–O14_Å": 1.33, "bonded": "C to 3 Ru (×2); C to 1 Ru (×2); O to 1 Ru; O to 2 Ru"}, "after": {"eV_against_the_top_on_the_structures_mesh": -1.05, "parting_C7–H9_Å": 3.51, "forming_H9–O14_Å": 0.97, "bonded": "C to 3 Ru (×2); C to 1 Ru (×2); O to 1 Ru; O to 3 Ru"}}, "at_the_top": {"bonds_to_the_slab_Å": {"C1–Ru(s)": [2.01, 2.06, 2.07], "C2–Ru(s)": [2.18], "O6–Ru(s)": [1.97], "C7–Ru(s)": [2.37], "C13–Ru(s)": [1.98, 2.0, 2.08], "O14–Ru(s)": [2.04, 2.04]}, "own_bonds_Å": {"C1–C2": 1.43, "C2–C4": 1.54, "C4–O6": 1.4, "C4–C7": 1.56, "C7–C10": 1.54, "C10–C13": 1.5}, "bader_charge_e": -2.11, "bader_charges_e": {"C1": -0.5, "C2": -0.12, "C4": 0.58, "O6": -0.98, "C7": -0.24, "C10": 0.06, "C13": -0.51, "O14": -0.92}, "work_function_eV": {"clean": 5.3, "with_it": 4.78}, "d_band_centre_of_the_bonded_atoms_when_clean_eV": -1.46, "largest_move_of_a_slab_atom_Å": 0.13, "wavenumbers_cm-1": "1582i 135 169 221 237 279 293 353 383 404 428 444 448 459 498 516 544 571 684 781 815 857 862 918 978 992 1046 1075 1129 1155 1187 1203 1235 1252 1297 1346 1379 2786 2882 2917 2961 2984", "structure_Å": "C1 0.00 0.00 1.31; C2 1.01 -0.62 2.10; H3 1.68 0.03 2.68; C4 1.01 -2.08 2.59; H5 0.78 -2.08 3.68; O6 0.04 -2.88 1.99; C7 2.45 -2.70 2.46; H8 3.06 -2.18 3.23; H9 3.64 -2.21 1.76; C10 2.53 -4.22 2.67; H11 3.42 -4.50 3.26; H12 1.64 -4.63 3.18; C13 2.66 -4.73 1.26; O14 4.88 -1.76 1.56; Ru(s) -1.40 -0.75 0.08; Ru(s) 1.41 -0.70 -0.04; Ru(s) 0.00 1.68 0.11; Ru(s) -0.04 -3.06 0.04; Ru(s) 2.69 -3.00 0.12; Ru(s) 1.26 -5.46 0.05; Ru(s) 4.12 -5.46 0.09; Ru(s) 5.46 -3.01 0.05; Ru(s) 4.11 -0.68 0.01"}}, "run_times": ["a search for a fragment's poses with the learned potential PET-MAD (77 atoms): 494 s on 16 vCPUs (AMD EPYC).", "a search for a step's saddles with the learned potential PET-MAD (78 atoms): 1,171 s on 16 vCPUs (AMD EPYC).", "rev-vdW-DF2 search for a saddle and its ends in our DFT code, with the learned potential PET-MAD choosing the steps (78 atoms): 857 s on 16 vCPUs (AMD EPYC).", "rev-vdW-DF2 relaxation of a slab in our DFT code (64 atoms): 29 s on 16 vCPUs (AMD EPYC).", "rev-vdW-DF2 single point on a slab in our DFT code, with a search for lower electronic states, 3 runs (64 to 78 atoms): 18 to 483 s each on 16 vCPUs (AMD EPYC).", "r²SCAN+rVV10 single point on a slab in our DFT code, with a search for lower electronic states, 2 runs (64 to 78 atoms): 115 to 242 s each on 16 vCPUs (AMD EPYC).", "optB88-vdW single point on a slab in our DFT code, with a search for lower electronic states, 2 runs (64 to 78 atoms): 35 to 114 s each on 16 vCPUs (AMD EPYC, Intel Xeon).", "RPBE single point on a slab in our DFT code, with a search for lower electronic states, 2 runs (64 to 78 atoms): 31 to 66 s each on 16 vCPUs (AMD EPYC).", "searches for saddles and their ends with a learned potential, and not DFT (78 atoms): 8 s on one shared H100.", "rev-vdW-DF2 force constants of an adsorbate by finite differences in our DFT code, 3 runs (78 atoms): 457 to 573 s each on 16 vCPUs (AMD EPYC)."]}